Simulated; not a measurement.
{"subject": "A step of wet etching: the Si–N bond of Si(OPO(OH)₂)(OH)₂–NHSiH₃, attacked in water by HF with HCl, with 3 further water molecules", "context": "The cluster is a free molecule that stands for one site of nitride in phosphoric acid, with no lattice to hold it. The etchant is met in HF–HCl cleans. Clusters and etchants are crossed systematically, so this needn't be a workable etch, and one step's rate isn't a film's etch rate.", "cluster_smiles": "O=P(O)(O)O[Si:1](O)(O)[NH:2][SiH3]", "etchant_smiles": "[FH:3].Cl", "numbered_atoms": "1 is the centre, 2 leaves it, and 3 or an atom like it attacks. Protons on N, O, S and halogens are free to move, so the names are of the starting forms.", "total_charge": 0, "method": {"search": "A learned potential (OrbMol-v2), with a correction for the solvent that we fitted to DFT, searched at random for the complexes, intermediates and saddles, with protons passing directly or by way of the other molecules. It kept only paths on which the named etchant breaks the named bond, though a water may bind the centre too, and which leave the cluster's other bonds whole. So an attack by another of the molecules, on another bond or on a capping group may be faster. Most of that search ran on a quicker network that we taught to copy the potential, which then refined the lowest. All structures are closed shells, so no path by way of radicals, or of the solid's own electrons and holes, was searched.", "structures_and_vibrations": "B3LYP-D4 in PySCF, in a C-PCM continuum of water with SMD's radii (but at least 2 Å for metals), then converged the lowest candidates, followed each saddle downhill to both its ends by relaxations in short steps, and gave the vibrations, by differences of its forces. Its basis is def2-SVP on H to F, and def2-TZVP on heavier atoms without the main groups' f functions, with diffuse functions on N, chalcogens and halogens. Every structure, vibration and energy here is from DFT or beyond. ", "energies": "Final energies are single points by PySCF, in the def2-TZVPD basis with density fitting, in SMD's continuum of water at 25 °C, with SMD18's radii for Br and I and at least 2 Å for each metal. Elements past Kr have def2's scalar-relativistic core potentials, and there is no other relativity, no spin–orbit coupling and no counterpoise correction. The second continuum is C-PCM, with 1.2 times the van der Waals radii (1.32 Å for H, and at least 2.4 Å for metals) and no surface tensions. The values in a vacuum are on the same structures. There most ions with two or more negative charges don't bind their last electrons, which only the basis holds in. CCSD(T) is a composite estimate of its basis limit in a vacuum, with ωB97M-V's solvation energy added: Hartree–Fock in quadruple zeta, MP2's correlation extrapolated from triple and quadruple zeta (both by PySCF), and Psi4's DLPNO-CCSD(T) less its local MP2 in triple zeta, with its normal cut-offs, but for a tight one on pairs and looser ones on triples. The bases are jun-cc-pV(n+d)Z for H, B to F and Al to Cl, cc-pwCVnZ for the d block, and aug-cc-pwCVnZ less its highest diffuse shell for the heavier p block, with core potentials from Cu on. The d block's outer cores and the heavier p block's d shells are correlated, and other cores are frozen. On 14 small reactions of ours, the local approximation was 0.014 eV (0.6% of their mean size) from canonical CCSD(T) on average, and at most 0.04 eV (3%), and bound every complex a little too weakly.", "charges_and_bond_orders": "Charges, Wiberg's bond orders (both in intrinsic atomic orbitals) and frontier levels are ωB97M-V's in SMD. Atoms are numbered by their lines in that point's own structure, and angles are in degrees.", "free_energies": "A free energy adds to each method's energy the zero-point and thermal terms of a rigid rotor and harmonic oscillator, with Grimme's free-rotor entropy for soft modes, at 1 mol/L. Each state is the lowest arrangement that was found for it, with no symmetry number or entropy of conformers, so values are for one bond. Changes of conformer and of hydrogen bonds, the moves of protons away from an intermediate's centre or within the reactants' and products' complexes, and a metal's uptake of water are all taken to be fast.", "barriers_and_rates": "The barrier is the largest rise in free energy along the path, from the separate reactants, their complex, or any intermediate that is reached before that rise's top. B3LYP-D4, with estimated thermal terms, judges which minima off the path are so reached. But where such a minimum seemed deep enough to raise the barrier, and its way in lay within about 30 kJ/mol of that top, ωB97M-V at 25 °C settles it for all methods. Every method's barrier is along the path that is lowest by ωB97M-V, which needn't be its own lowest. Rates are Eyring's, with no tunnelling or recrossing. The continuum is that of pure water at 25 °C at every temperature, which is a rough stand-in for a hot or concentrated bath, and its own entropy is counted in the energy. Bringing molecules together costs a gas's entropy here, so a barrier from the separate reactants probably grows too fast with temperature, by roughly 15 kJ/mol in 100 K, and these rates give no reliable activation energy."}, "known_errors": "These calculations missed their check against measurements, in every method. On 31 measured rates of molecules in water, ωB97M-V's barriers are 13 kJ/mol (17%) off on average, which is over a hundredfold in rate. It orders 49 of 53 clearly different pairs of molecules' rates rightly, but its differences are about as far off as the measured ones are large. Against 19 etch rates of Si, Ge and their compounds, each taken as one site's barrier, it's 27 kJ/mol (30%) off, and orders only 16 of 21 clear pairs rightly, so it doesn't predict selectivities. Its 22 activation energies are 30 kJ/mol (51%) too low on average. No molecule tested an oxidation, fluoride's attack on Si, or any bond of Si or Ge but Si–O, and nothing tested HfO₂, ZrO₂, a low-k film or any III–V compound but AlN. For Si–N bonds, ωB97M-V's barriers are 38 kJ/mol (40%) too low on average against six etch rates of silicon nitride, and they wrongly make it faster than silica in dilute HF. In our own tests, three new searches in place of the one, with an earlier and less thorough way of following them up, moved 102 barriers by 4 kJ/mol (6%) on average, 13 of them by over 10, and by at most 26. Converging and vibrating the structures again in a triple-zeta basis on every atom moved 21 smaller cases' barriers by 1.2 kJ/mol (1.4%) on average, and by at most 4. The forces leave out the grid's response. Adding it, on a finer grid, moved 34 structures' free energies by 0.3 kJ/mol on average (0.4% of a typical barrier), and by at most 3.", "separate_reactants": {"about": "The zero of every level is the cluster alone at 1 mol/L, and the etchant together with its waters at 1 mol/L, each in the continuum. That leaves out the coming together of Cl⁻, H₃O⁺ and HF from a dilute bath, whose free energy is +45 kJ/mol by ωB97M-V at 1 mol/L, from three waters round each.", "cluster": {"centre": "Si6", "centre's_charge": 1.92, "centre's_neighbours": [{"atoms": "Si6–N9", "group": "NH(Si), which leaves", "length_ang": 1.685, "bond_order": 0.82, "charge": -1.21, "hydrogen_bonds_accepted": 0}, {"atoms": "Si6–O5", "group": "O(P)", "length_ang": 1.676, "bond_order": 0.62, "charge": -0.97, "hydrogen_bonds_accepted": 0, "angle_from_the_leaving_atom": 114}, {"atoms": "Si6–O7", "group": "OH", "length_ang": 1.639, "bond_order": 0.74, "charge": -0.89, "hydrogen_bonds_accepted": 1, "angle_from_the_leaving_atom": 113}, {"atoms": "Si6–O8", "group": "OH", "length_ang": 1.624, "bond_order": 0.79, "charge": -0.9, "hydrogen_bonds_accepted": 0, "angle_from_the_leaving_atom": 107}], "highest_filled_eV": -10.214, "lowest_empty_eV": 0.597}, "etchant_with_its_waters": {"molecules": "Cl⁻ + HF + H₃O⁺ + 2 H₂O", "highest_filled_eV": -9.801, "imaginary_modes_counted_as_real_per_cm": ["38i"]}}, "mechanism": "associative: the centre takes a new group, and the bond breaks afterwards", "lowest_path_found": [{"point": "the reactants' complex", "molecules": "Si₂H₉PNO₆⁺ + HF + Cl⁻ + 3 H₂O", "free_energy_at_25_C_kJ_per_mol": {"ωB97M-V": -18.1, "PBE0-D3(BJ)": -26.5, "r²SCAN-D4": -24.3, "LC-ωPBE-D3(BJ)": -21.3, "ωB97M-V in C-PCM": -21.2}, "energy_without_thermal_terms_by_ωB97M-V_kJ_per_mol": -82.2, "centre": "Si6", "centre's_charge": 1.92, "centre's_neighbours": [{"atoms": "Si6–N9", "group": "NH₂(Si), which leaves", "length_ang": 1.803, "bond_order": 0.59, "charge": -0.96, "hydrogen_bonds_accepted": 0}, {"atoms": "Si6–O5", "group": "O(P)", "length_ang": 1.64, "bond_order": 0.68, "charge": -0.97, "hydrogen_bonds_accepted": 0, "angle_from_the_leaving_atom": 104}, {"atoms": "Si6–O7", "group": "OH", "length_ang": 1.603, "bond_order": 0.83, "charge": -0.92, "hydrogen_bonds_accepted": 0, "angle_from_the_leaving_atom": 105}, {"atoms": "Si6–O8", "group": "OH", "length_ang": 1.6, "bond_order": 0.85, "charge": -0.91, "hydrogen_bonds_accepted": 0, "angle_from_the_leaving_atom": 105}], "imaginary_modes_counted_as_real_per_cm": ["4i"]}, {"point": "saddle 1", "what": "Between the two ends of its descents, Si6–F11 forms and H17 moves from F11 to O13.", "unstable_mode_per_cm": "178i", "that_mode_mostly_changes": ["Si6–F11", "O13–H17", "F11–H17"], "free_energy_at_25_C_kJ_per_mol": {"ωB97M-V": -8.6, "PBE0-D3(BJ)": -11.1, "r²SCAN-D4": -13.5, "LC-ωPBE-D3(BJ)": -8.5, "ωB97M-V in C-PCM": -12.6}, "energy_without_thermal_terms_by_ωB97M-V_kJ_per_mol": -76.0, "centre": "Si6", "centre's_charge": 1.9, "centre's_neighbours": [{"atoms": "Si6–N9", "group": "NH₂(Si), which leaves", "length_ang": 1.821, "bond_order": 0.56, "charge": -0.96, "hydrogen_bonds_accepted": 0}, {"atoms": "Si6–O5", "group": "O(P)", "length_ang": 1.64, "bond_order": 0.68, "charge": -0.97, "hydrogen_bonds_accepted": 0, "angle_from_the_leaving_atom": 102}, {"atoms": "Si6–O7", "group": "OH", "length_ang": 1.62, "bond_order": 0.8, "charge": -0.89, "hydrogen_bonds_accepted": 0, "angle_from_the_leaving_atom": 97}, {"atoms": "Si6–O8", "group": "OH", "length_ang": 1.62, "bond_order": 0.8, "charge": -0.89, "hydrogen_bonds_accepted": 0, "angle_from_the_leaving_atom": 98}, {"atoms": "Si6–F11", "group": "F", "length_ang": 2.374, "bond_order": 0.15, "charge": -0.59, "hydrogen_bonds_accepted": 1, "angle_from_the_leaving_atom": 173}], "other_changing_bonds": [{"atoms": "F11–H17", "length_ang": 1.146, "bond_order": 0.4}, {"atoms": "O13–H17", "length_ang": 1.2, "bond_order": 0.42}]}, {"point": "intermediate 1", "what": "an adduct", "molecules": "Si₂H₉PNO₆F + Cl⁻ + H₃O⁺ + 2 H₂O", "free_energy_at_25_C_kJ_per_mol": {"ωB97M-V": -59.8, "PBE0-D3(BJ)": -59.3, "r²SCAN-D4": -61.8, "LC-ωPBE-D3(BJ)": -60.1, "ωB97M-V in C-PCM": -57.0}, "energy_without_thermal_terms_by_ωB97M-V_kJ_per_mol": -137.9, "centre": "Si6", "centre's_charge": 1.91, "centre's_neighbours": [{"atoms": "Si6–N9", "group": "NH₂(Si), which leaves", "length_ang": 1.958, "bond_order": 0.43, "charge": -0.94, "hydrogen_bonds_accepted": 0}, {"atoms": "Si6–O5", "group": "O(P)", "length_ang": 1.685, "bond_order": 0.59, "charge": -0.98, "hydrogen_bonds_accepted": 0, "angle_from_the_leaving_atom": 86}, {"atoms": "Si6–O7", "group": "OH", "length_ang": 1.656, "bond_order": 0.73, "charge": -0.9, "hydrogen_bonds_accepted": 0, "angle_from_the_leaving_atom": 87}, {"atoms": "Si6–O8", "group": "OH", "length_ang": 1.671, "bond_order": 0.7, "charge": -0.88, "hydrogen_bonds_accepted": 1, "angle_from_the_leaving_atom": 87}, {"atoms": "Si6–F11", "group": "F", "length_ang": 1.689, "bond_order": 0.54, "charge": -0.63, "hydrogen_bonds_accepted": 0, "angle_from_the_leaving_atom": 179}]}, {"point": "saddle 2", "what": "Between the two ends of its descents, Si6–N9 breaks.", "unstable_mode_per_cm": "157i", "that_mode_mostly_changes": ["Si6–N9"], "free_energy_at_25_C_kJ_per_mol": {"ωB97M-V": -40.6, "PBE0-D3(BJ)": -37.0, "r²SCAN-D4": -42.4, "LC-ωPBE-D3(BJ)": -35.0, "ωB97M-V in C-PCM": -37.2}, "energy_without_thermal_terms_by_ωB97M-V_kJ_per_mol": -112.8, "centre": "Si6", "centre's_charge": 1.96, "centre's_neighbours": [{"atoms": "Si6–N9", "group": "NH₂(Si), which leaves", "length_ang": 2.481, "bond_order": 0.19, "charge": -0.98, "hydrogen_bonds_accepted": 0}, {"atoms": "Si6–O5", "group": "O(P)", "length_ang": 1.655, "bond_order": 0.64, "charge": -0.97, "hydrogen_bonds_accepted": 0, "angle_from_the_leaving_atom": 78}, {"atoms": "Si6–O7", "group": "OH", "length_ang": 1.62, "bond_order": 0.8, "charge": -0.91, "hydrogen_bonds_accepted": 0, "angle_from_the_leaving_atom": 83}, {"atoms": "Si6–O8", "group": "OH", "length_ang": 1.638, "bond_order": 0.75, "charge": -0.86, "hydrogen_bonds_accepted": 1, "angle_from_the_leaving_atom": 84}, {"atoms": "Si6–F11", "group": "F", "length_ang": 1.635, "bond_order": 0.58, "charge": -0.61, "hydrogen_bonds_accepted": 0, "angle_from_the_leaving_atom": 176}], "other_imaginary_modes_counted_as_real_per_cm": ["11i"]}, {"point": "the products' complex", "molecules": "SiH₃PO₆F⁻ + SiH₆N⁺ + Cl⁻ + H₃O⁺ + 2 H₂O", "free_energy_at_25_C_kJ_per_mol": {"ωB97M-V": -85.5, "PBE0-D3(BJ)": -89.3, "r²SCAN-D4": -93.4, "LC-ωPBE-D3(BJ)": -81.1, "ωB97M-V in C-PCM": -83.3}, "energy_without_thermal_terms_by_ωB97M-V_kJ_per_mol": -169.3, "centre": "Si6", "centre's_charge": 2.0, "centre's_neighbours": [{"atoms": "Si6–N9", "group": "NH₃(Si), which leaves", "length_ang": 4.365, "bond_order": 0, "charge": -0.8, "hydrogen_bonds_accepted": 0}, {"atoms": "Si6–O5", "group": "O(P)", "length_ang": 1.644, "bond_order": 0.68, "charge": -0.99, "hydrogen_bonds_accepted": 0}, {"atoms": "Si6–O7", "group": "OH", "length_ang": 1.625, "bond_order": 0.76, "charge": -0.9, "hydrogen_bonds_accepted": 1}, {"atoms": "Si6–O8", "group": "OH", "length_ang": 1.607, "bond_order": 0.83, "charge": -0.93, "hydrogen_bonds_accepted": 0}, {"atoms": "Si6–F11", "group": "F", "length_ang": 1.597, "bond_order": 0.64, "charge": -0.58, "hydrogen_bonds_accepted": 0}]}], "barrier": {"at_25_C_kJ_per_mol": {"ωB97M-V": 19.2, "PBE0-D3(BJ)": 22.3, "r²SCAN-D4": 19.4, "LC-ωPBE-D3(BJ)": 25.1, "ωB97M-V in C-PCM": 19.8}, "range_over_the_methods_kJ_per_mol": 5.9, "that_range_as_percent_of_ωB97M-V's_barrier": 31, "by_ωB97M-V_it_runs": "from intermediate 1 to saddle 2", "its_parts_by_ωB97M-V_kJ_per_mol": {"energy_in_a_vacuum": 25.4, "the_continuum": -0.3, "zero_point_energy": -4.8, "thermal_enthalpy": 0.1, "minus_T_times_entropy": -1.1}, "the_same_rise_by_the_structures'_B3LYP-D4_kJ_per_mol": 20.2}, "rates": [{"celsius": 25, "barrier_by_ωB97M-V_kJ_per_mol": 19.2, "log10_of_the_rate_per_second_with_1_mol_per_L_of_etchant_with_its_parts_together": {"ωB97M-V": 9.4, "PBE0-D3(BJ)": 8.9, "r²SCAN-D4": 9.4, "LC-ωPBE-D3(BJ)": 8.4, "ωB97M-V in C-PCM": 9.3}}, {"celsius": 80, "barrier_by_ωB97M-V_kJ_per_mol": 19.0, "log10_of_the_rate_per_second_with_1_mol_per_L_of_etchant_with_its_parts_together": {"ωB97M-V": 10.1, "PBE0-D3(BJ)": 9.6, "r²SCAN-D4": 10.0, "LC-ωPBE-D3(BJ)": 9.2, "ωB97M-V in C-PCM": 10.0}}], "net_reaction": {"about": "That bond's reaction with the neutral reagent, between separate molecules in the continuum with no explicit water, each at 1 mol/L but for water, which is pure. Against eight measured equilibria, ωB97M-V's net reactions are 28 kJ/mol (109%) too favourable for the four in which HF replaces a borate's OH, and 6 (47%) off on average for the rest. Against the NBS tables (Wagman et al., J. Phys. Chem. Ref. Data 11, Suppl. 2, 1982), ωB97M-V in SMD hydrates a lone HF 14 kJ/mol (43%) too weakly, and a water 4 kJ/mol (16%) too strongly, which by itself makes the side with HF too high.", "smiles": "F + O=P(O)(O)O[Si](O)(O)N[SiH3] >> N[SiH3] + O=P(O)(O)O[Si](O)(O)F", "free_energy_at_25_C_kJ_per_mol": {"ωB97M-V": -62.4, "PBE0-D3(BJ)": -58.3, "r²SCAN-D4": -68.1, "LC-ωPBE-D3(BJ)": -56.4, "CCSD(T)": -63.2, "ωB97M-V in C-PCM": -62.5}, "energy_without_thermal_terms_by_ωB97M-V_kJ_per_mol": -48.9}, "other_saddles_or_held_points": {"about": "These are the structures' own B3LYP-D4 energies, with no thermal terms, above the reactants' complex. None is on the paths above.", "list": [{"between": ["intermediate 1", "an adduct"], "is_a_saddle": true, "energy_kJ_per_mol": 0.2, "changing_bonds_ang": ["O–H 1.17", "O–H 1.25"]}, {"between": ["the products' complex", "an adduct"], "is_a_saddle": true, "energy_kJ_per_mol": 14.0, "changing_bonds_ang": ["Si–N 2.65", "O–H 1.53", "O–H 1.03"]}]}, "starts_in_the_search": 10066, "series": ["Si(OH)₂R–NHSiH₃, in which what changes is the group R on the centre", "Si(OPO(OH)₂)(OH)₂–NHSiH₃ with each etchant"], "structures_ang": {"the separate cluster": ["O -1.229 -2.379 0.938", "P -1.022 -1.959 -0.573", "O -1.813 -2.811 -1.470", "O 0.541 -1.938 -0.850", "O -1.355 -0.430 -0.660", "Si -0.827 0.918 0.184", "O -0.561 0.235 1.651", "O -2.023 2.013 0.113", "N 0.556 1.636 -0.457", "Si 2.231 1.179 -0.323", "H -0.925 -1.688 1.571", "H 0.982 -2.806 -0.837", "H -0.129 0.725 2.366", "H -2.939 1.748 0.288", "H 0.372 2.398 -1.115", "H 2.731 0.523 -1.558", "H 3.053 2.390 -0.082", "H 2.358 0.244 0.815"], "the reactants' complex": ["O 2.108 0.203 -2.140", "P 1.393 0.980 -1.001", "O 0.350 1.985 -1.610", "O 2.351 1.679 -0.118", "O 0.541 -0.117 -0.241", "Si -0.731 -0.392 0.755", "O -0.317 -1.472 1.865", "O -1.466 0.952 1.219", "N -1.923 -1.234 -0.303", "Si -1.514 -2.937 -0.897", "F 1.889 -0.883 3.050", "Cl -1.997 0.548 -2.872", "O 2.207 1.389 2.529", "O -0.225 2.569 2.931", "O 0.567 -1.069 -3.746", "H -0.434 1.575 -2.088", "H 2.056 0.207 2.802", "H 0.534 -1.334 2.375", "H -1.048 1.587 1.867", "H -2.848 -1.251 0.157", "H -2.375 -3.148 -2.074", "H -1.834 -3.836 0.223", "H -0.080 -2.903 -1.227", "H 0.797 -0.929 -4.678", "H 1.362 1.862 2.747", "H 2.312 1.490 1.541", "H -2.066 -0.623 -1.159", "H -0.247 3.509 2.685", "H -0.572 2.533 3.838", "H -0.304 -0.625 -3.622", "H 1.514 -0.313 -2.807"], "saddle 1": ["O 2.191 0.667 -1.863", "P 1.720 1.416 -0.592", "O 0.655 2.508 -0.964", "O 2.854 2.033 0.138", "O 0.965 0.336 0.283", "Si -0.387 -0.004 1.146", "O -0.267 -1.351 2.038", "O -1.287 1.271 1.579", "N -1.483 -0.676 -0.143", "Si -3.069 -1.437 0.354", "F 0.854 0.789 3.008", "Cl -1.823 1.574 -2.374", "O 3.046 1.552 2.672", "O -0.129 -2.653 -1.670", "O 0.436 -0.473 -3.252", "H -0.162 2.220 -1.481", "H 1.926 1.172 2.875", "H 0.263 -1.287 2.848", "H -0.941 1.821 2.299", "H -1.676 0.079 -0.848", "H -3.930 -1.382 -0.842", "H -3.610 -0.641 1.469", "H -2.753 -2.821 0.749", "H -0.351 0.105 -3.121", "H 3.206 2.373 3.168", "H 3.056 1.793 1.690", "H -0.955 -1.401 -0.687", "H 0.640 -3.072 -1.251", "H -0.675 -3.385 -2.001", "H 0.221 -1.308 -2.772", "H 1.467 0.180 -2.452"], "intermediate 1": ["O -1.889 2.009 -0.095", "P -1.814 0.564 0.267", "O -2.339 -0.406 -0.852", "O -2.706 0.297 1.516", "O -0.374 0.057 0.563", "Si 1.186 0.561 0.957", "O 1.931 -0.182 2.236", "O 1.965 1.556 -0.135", "N 1.804 -0.946 -0.129", "Si 1.620 -2.608 0.561", "F 0.634 1.858 1.888", "Cl -0.212 -1.303 -2.751", "O -2.578 -2.099 2.478", "O 0.961 1.583 -2.710", "O -1.008 2.985 -2.253", "H -1.644 -0.710 -1.522", "H -2.662 -0.645 1.907", "H 1.836 0.267 3.090", "H 1.429 1.569 -1.839", "H 2.790 -0.787 -0.369", "H 1.597 -3.550 -0.579", "H 0.350 -2.668 1.306", "H 2.787 -2.871 1.423", "H -1.670 2.880 -2.959", "H 1.926 2.499 0.090", "H -1.740 -2.503 2.199", "H -2.545 -2.104 3.449", "H 1.295 -0.924 -1.033", "H 0.617 0.661 -2.820", "H -0.138 2.369 -2.497", "H -1.408 2.592 -1.383"], "saddle 2": ["O 2.658 1.032 -1.083", "P 1.305 1.421 -0.607", "O 0.397 1.859 -1.790", "O 1.411 2.585 0.443", "O 0.536 0.254 0.099", "Si 0.438 -0.585 1.522", "O -0.029 0.240 2.836", "O 0.143 -2.188 1.360", "N -1.952 -0.356 0.898", "Si -2.478 -0.977 -0.664", "F 2.035 -0.749 1.831", "Cl -1.220 2.959 1.911", "O -1.987 2.533 -1.132", "O 3.424 -1.371 -1.205", "O 1.525 -2.996 -0.947", "H -0.568 2.138 -1.560", "H 0.559 2.811 0.929", "H -0.548 1.067 2.701", "H -0.770 -2.511 1.347", "H -2.500 -0.732 1.678", "H -3.845 -0.528 -1.030", "H -2.469 -2.455 -0.543", "H -1.526 -0.549 -1.708", "H 1.001 -2.829 -0.131", "H -1.895 2.765 -0.179", "H -2.277 3.351 -1.567", "H -2.025 0.665 0.970", "H 4.051 -1.532 -0.477", "H 2.611 -2.030 -1.085", "H 0.895 -2.906 -1.680", "H 3.101 -0.386 -1.137"], "the products' complex": ["O 0.727 2.196 1.387", "P 1.458 1.213 0.534", "O 1.961 -0.063 1.163", "O 2.742 1.859 -0.159", "O 0.478 0.840 -0.684", "Si 0.368 -0.279 -1.883", "O -0.620 -1.480 -1.412", "O 1.801 -0.751 -2.435", "N -1.984 1.862 1.107", "Si -2.476 2.489 -0.541", "F -0.378 0.483 -3.072", "Cl 0.754 -3.962 -0.199", "O 3.209 -1.919 -0.532", "O -1.925 -0.986 1.005", "O 0.343 -1.847 1.906", "H 0.512 -2.618 1.275", "H 2.594 2.743 -0.537", "H 2.627 -2.696 -0.392", "H 2.427 -1.209 -1.794", "H -2.090 0.824 1.172", "H -2.531 1.313 -1.425", "H -1.448 3.465 -0.941", "H -3.801 3.110 -0.361", "H -0.215 -2.335 -1.103", "H 2.939 -1.291 0.175", "H -2.712 -1.518 1.207", "H -2.523 2.277 1.877", "H 1.015 -1.095 1.636", "H -1.702 -1.169 0.065", "H -0.588 -1.506 1.661", "H -0.961 2.049 1.300"]}, "run_times": ["search by a learned potential (OrbMol-v2) plus a model of solvation (31 atoms): 841 s on 32 vCPUs (AMD EPYC).", "convergence of saddles, with the descents to their ends, by B3LYP-D4 in C-PCM water, in PySCF, 4 runs (31 atoms): 748 to 1,359 s each on 16 vCPUs (AMD EPYC, Intel Xeon).", "relaxation of the lowest candidates by B3LYP-D4 in C-PCM water, in PySCF, 5 runs (31 atoms): 59 to 833 s each on 16 vCPUs (AMD EPYC).", "vibrations by B3LYP-D4 in C-PCM water, in PySCF, 5 runs (31 atoms): 999 to 1,272 s each on 32 vCPUs (AMD EPYC, Intel Xeon).", "def2-TZVPD single points in PySCF, in four functionals in SMD water, and in ωB97M-V also in C-PCM and a vacuum, 8 runs (31 atoms): 829 to 1,084 s each on 8 vCPUs (AMD EPYC).", "search by a learned potential (OrbMol-v2) plus a model of solvation, 3 runs (13 to 18 atoms): 104 to 274 s each on 16 vCPUs (AMD EPYC, Intel Xeon).", "relaxation of the lowest candidates by B3LYP-D4 in C-PCM water, in PySCF (18 atoms): 240 s on 8 vCPUs (AMD EPYC).", "vibrations by B3LYP-D4 in C-PCM water, in PySCF, 2 runs (13 to 18 atoms): 157 to 286 s each on 16 vCPUs (AMD EPYC, Intel Xeon).", "relaxation of the lowest candidates by B3LYP-D4 in C-PCM water, in PySCF, 4 runs (2 to 13 atoms): 12 to 359 s each on 4 vCPUs (AMD EPYC).", "vibrations by B3LYP-D4 in C-PCM water, in PySCF, 3 runs (2 to 13 atoms): 7 to 166 s each on 4 vCPUs (AMD EPYC).", "search by a learned potential (OrbMol-v2) plus a model of solvation, 2 runs (2 to 7 atoms): 11 to 22 s each on 4 vCPUs (AMD EPYC).", "def2-TZVPD single points in PySCF, in four functionals in SMD water, and in ωB97M-V also in C-PCM and a vacuum, 5 runs (2 to 18 atoms): 11 to 383 s each on 4 vCPUs (AMD EPYC)."]}